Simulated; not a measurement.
{"formula": "La2Cu4Zn3In", "space_group": "P-4m2", "property": "relaxed structure and formation energy", "method": {"name": "r²SCAN", "program": "dft", "known_error": "On alloys and other crystals with few anions or none in our tests, it missed measured formation enthalpies by 0.05 eV per atom and volumes by 1.5% on average. Its competing phases and elements may have used any of our builds. Put on one zero, their energies agreed within 0.13 meV per atom in nine of ten, but about one magnetic run in fifty ended in another state."}, "notes": ["The hull is built from a list of measured and predicted phases of these elements, in the same method. Most of those were relaxed by a learned potential and then loosely by DFT, which in a few left the potential's cell as it was.", "In our tests the cohesive energies of 22 transition metals missed by 0.4 eV per atom on average, and a compound carries its elements' errors in proportion.", "The states at the Fermi level are averaged over about 0.1 eV.", "A label such as Cu1 counts that element's sites, in the structure's order.", "The formation energy is relative to double hcp La, fcc Cu, hcp Zn and tetragonal In.", "Our list of phases has no other structure of this formula, so none was compared."], "caution": "Some of these results are doubtful; see the notes after them.", "values": {"formation_energy_eV_per_atom": -0.267, "energy_above_hull_meV_per_atom": 72, "cohesive_energy_eV_per_atom": 3.29, "band_gap_eV": 0.0, "states_at_fermi_level_per_eV_per_atom": 0.6, "unenhanced_sommerfeld_coefficient_mJ_per_K2_per_mol_of_atoms": 1.41, "density_g_per_cm3": 7.37, "volume_Å3_per_atom": 18.99, "magnetic_order": "none", "dimensions_of_bonding": 3, "is_polar": false, "nearest_neighbours_Å": {"Cu–Zn": 2.42, "Cu–In": 2.6, "La–Cu": 3.19}, "neighbours": {"La": "8 Cu (4 at 3.19 and 4 at 3.34 Å), 7 Zn (4 at 3.34 and 3 at 3.40 Å) and 2 In at 3.40 Å", "Cu1 and Cu2": "4 Zn at 2.46 Å, 4 Cu at 3.11 Å and 4 La at 3.19 Å", "Cu3": "3 Zn (1 at 2.42 and 2 at 2.60 Å), 2 In at 2.60 Å and 4 La at 3.34 Å", "Zn1": "4 Cu at 2.60 Å, 4 In at 3.11 Å and 4 La at 3.40 Å [distorted cuboctahedron]", "Zn2": "5 Cu (1 at 2.42 and 4 at 2.46 Å) and 5 La (4 at 3.34 and 1 at 3.40 Å)", "In": "4 Cu at 2.60 Å, 4 Zn at 3.11 Å and 4 La at 3.40 Å [distorted cuboctahedron]"}, "shortest_distances_of_other_pairs_Å": {"Zn–Zn": 3.81}, "lowest_mixture_of_other_formulas": [{"formula": "LaCu2Zn3", "space_group": "P6/mmm", "share_of_atoms": 0.343, "formation_energy_eV_per_atom": -0.313, "structure_is_by_analogy": true}, {"formula": "LaCu5Zn", "space_group": "Pnma", "share_of_atoms": 0.3, "formation_energy_eV_per_atom": -0.18, "structure_is_from": "Alexandria"}, {"formula": "LaZnIn", "space_group": "P6_3mc", "share_of_atoms": 0.257, "formation_energy_eV_per_atom": -0.6, "structure_is_from": "our own calculations"}, {"formula": "LaCu5In", "space_group": "Pnnm", "share_of_atoms": 0.1, "formation_energy_eV_per_atom": -0.233, "structure_is_from": "the Materials Project"}], "energy_above_that_mixture_meV_per_atom": 72}, "structure": {"cell": {"a": 4.404, "c": 9.792}, "sites": [["La", "2g", 0, 0.5, 0.2352], ["Cu", "1a", 0, 0, 0], ["Cu", "1b", 0.5, 0.5, 0], ["Cu", "2g", 0, 0.5, 0.6414], ["Zn", "1c", 0.5, 0.5, 0.5], ["Zn", "2g", 0, 0.5, 0.8882], ["In", "1d", 0, 0, 0.5]], "relaxed_in": "r²SCAN", "before_relaxation": {"source": "a calculated one from the Alexandria database", "space_group": "P-4m2", "cell": {"a": 4.179, "c": 11.137}, "sites": [["La", "2g", 0, 0.5, 0.2397], ["Cu", "1a", 0, 0, 0], ["Cu", "1b", 0.5, 0.5, 0], ["Cu", "2g", 0, 0.5, 0.6507], ["Zn", "1c", 0.5, 0.5, 0.5], ["Zn", "2g", 0, 0.5, 0.8762], ["In", "1d", 0, 0, 0.5]]}}, "notes_on_the_results": {"notes": ["DFT reaches this structure both by itself and after a learned potential has taken the relaxation's first steps. No distortion of lower symmetry was looked for, except any that an order of spins or orbitals brings, so the crystal may be unstable against one.", "The crystal's relaxation moved far from the starting structure.", "No lower state came from starting with parallel or opposed spins."]}, "run_times": {"relaxation_and_ground_state": ["The learned potential PET-MAD, first guess at the structure, which DFT may not use (10 atoms): 16 s on 4 vCPUs (Intel Xeon).", "r²SCAN single point, 9 runs (10 atoms): from 12 s (192 k-points, light settings) to 52 s (192 k-points, spin-polarised, light settings) on 4 vCPUs, summing to 4.0 min.", "r²SCAN single point, 4 runs (20 atoms, spin-polarised, light settings): from 19 s (98 k-points) to 34 s (96 k-points) on 16 vCPUs (AMD EPYC), summing to 1.7 min.", "r²SCAN relaxation, 3 runs (10 atoms): from 19 s (72 k-points, 5 steps) to 38 s (100 k-points, 10 steps) on 4 vCPUs, summing to 81 s.", "r²SCAN relaxation (10 atoms, 486 k-points, 5 steps): 19 s on 16 vCPUs (AMD EPYC).", "r²SCAN single point with band energies (10 atoms, 256 k-points, bands at 126 k-points): 17 s on 16 vCPUs (Intel Xeon).", "Together these used 59 vCPU-minutes."]}}